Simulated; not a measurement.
{"property": "core-level binding energies and their shifts (XPS)", "surface": "bare monoclinic HfO₂(001)", "species": "H2S (hydrogen sulfide), after a reaction on the surface. It is split into SH (bonded to the surface's Hf) and H (bonded to the surface's O). Within the adsorbate 1 S–H bond opened. Within the slab 1 Hf–O bond opened and 1 Hf–O bond formed.", "structure_from": "r²SCAN+rVV10 in our DFT code relaxed it, after a search with a learned potential. That search was for the whole adsorbate and met this product on the way, so other products may lie lower, and the barrier to it wasn't calculated. In that functional it lies at -2.41 eV from the clean slab and the free adsorbate.", "series": ["Core levels of the products of the adsorption of the hydrides of Si, P, S and Cl on bare monoclinic HfO₂(001), changing the element", "Core levels of the products of the adsorption of H2S on bare HfO₂, changing its form and face", "Core levels of the products of the adsorption of H2S on monoclinic HfO₂(001), changing how the surface is ended"], "slab": "The slab was cut from the bulk crystal, with 4 trilayers, of which the lowest is held. Its back is bare and relaxed. Here its cell has 64 O, 32 Hf, S and 2 H in all, on 1.06 nm², which makes 0.95 of the added species per nm². The clean face is metastable, as a rearranged form of a slab of 96 atoms lies about 0.4 eV lower in r²SCAN+rVV10.", "definition": "A binding energy is the energy that takes one electron out of that atom's core shell, with the other electrons relaxed and the nuclei held, as in the main line of an X-ray photoelectron spectrum (XPS). It counts from the clean face's vacuum level, with the substrate's own lines held where they are on the clean face, as spectra are aligned in practice. A measured spectrum counts from the sample's Fermi level, and so lies several eV lower, so it's the distances between the lines here, the substrate's included, that compare with one. A shift is this line less the other, so that a positive one is a higher binding energy. Its initial-state part is the change in the depth of the shell's Kohn–Sham level without a hole, and its final-state part is the rest, which is negative where the hole is better screened. Satellites, multiplets and vibrations are left out.", "method": "Plane-wave PAW DFT in VASP 6.6.1, in r²SCAN, HSE06 and PBEsol, all on that one structure, with a cutoff of 450 eV, real-space projectors, Gaussian smearing of 0.05 eV, the Γ point, and the Coulomb kernel cut off across the vacuum. The PAW files are O, Hf_sv_GW, S_GW and H. Each energy is the difference of two self-consistent total energies, with and without the hole (ΔSCF). The hole is spherical and has no spin, and the rest of the core is frozen. The runs have no spin. The electron leaves the slab. Our own classical correction turns the thin slab, with a hole in every cell, into a thick solid with one hole. It treats the hole as a charge in a layered dielectric (after Komsa and Pasquarello, Phys. Rev. Lett. 110, 095505, 2013), whose permittivity is the slab's own answer to a field in r²SCAN. With a hole the bands' fillings are held, with few or no empty bands, so VASP's warnings of too few bands and of their order are expected. The energy is minimised until a step gains under 3 meV, or for at most 16 steps (twice, if those still gain over 30), in PBEsol from the ground state's orbitals, and then in each other functional from the last one's. That aims at the state which grows out of the ground state, though where the hole pulls an empty level down, electrons can drift into it. Charges are Bader's, from critic2, and count the hole's own. They're only a rough guide to a shift, since a hole makes its atom's basin swell, and the border between two atoms of one element moves easily. So a species' gain of Bader electrons overstates what the hole draws from the slab, most of all where its atom is bonded to the surface. A bond here is a distance within about 0.4 Å of the sum of two covalent radii.", "scale": "The calculation gives only differences, so each functional is made to match one measured line of each element, which no shift depends on: S 2p3/2 at 170.2 eV in H2S gas (as given by Jolly, 1980); Hf 4f7/2 at 14.2 eV from the Fermi level in hafnium (as given by the X-Ray Data Booklet), with HSE06 made to match r²SCAN on HfCl4 gas instead; O 1s at 539.9 eV in H2O gas (as given by Ozaki et al., 2016). ", "known_errors": "Our lab check was on OH, water and small molecules on oxides, half of them on TiO₂. r²SCAN missed 14 measured shifts between two lines of one element in one sample by 0.30 eV on average, or 11% of their mean size (HSE06 by 0.31 eV and PBEsol by 0.29 eV), and by 1.1 at most, and had the right sign in 14 of the 14 of 0.2 eV or more. It missed 4 distances between lines of unlike elements by 0.34 eV on average, or 0.16% (HSE06 by 0.26 eV and PBEsol by 0.53 eV), and by 0.5 at most. That met our own marks. It had no case like this one, with such a species on this sort of substrate, so these values' errors may be larger. A transition metal's own line in a compound is less sure: r²SCAN missed 6 measured shifts of Ti, Cr, Fe and Co between gases by 0.45 eV on average, or 18% (HSE06 by 0.30 eV). The scale of Hf is set in a metallic crystal, and carries over to other materials less well. On such scales r²SCAN's binding energies of gases were off from measurements by -0.1 to +0.1 eV for Sn, -1.2 to -0.3 eV for Ti, -1.1 to -0.3 eV for Cr, +0.3 to +0.4 eV for Fe and +0.2 to +0.9 eV for Co (at most 0.3%), and no other element was tested. A distance between such a line and another element's has that error too, and shifts between like compounds should be surer. On the molecules by which we chose the PAW files, r²SCAN's shifts differed on average from those of all-electron PySCF, whose whole core relaxes, by 0.29 eV for S (6%; 6 molecules; 0.05 eV in the final-state part alone), 0.04 eV for Hf (2%; 3 molecules; 0.25 eV in the final-state part alone) and 0.03 eV for O (2%; 8 molecules; 0.05 eV in the final-state part alone). In tests on a few insulators and semiconductors, a line moved by 0.03 eV on average and 0.16 at most with the holes twice as far apart, at the same coverage (21 holes, in PBEsol); by 0.03 eV on average and 0.10 at most with a thicker slab (9 holes, in PBEsol); by 0.01 eV on average and 0.08 at most with a finer k-mesh (15 holes, in PBEsol); by 0.03 eV on average and 0.13 at most with a cutoff of 600 eV and exact projectors (9 holes, in r²SCAN). Between our thin slabs of one compound, the distance of the substrate's own lines from each other varies by up to about 0.4 eV (0.7 in SrTiO₃). No shift of a surface species from a free molecule was checked against measurements, and such a one also has the error of the face's vacuum level. The lines are for this coverage, and include the field of the species in the other cells. In three PBEsol tests outside metals, a quarter of the coverage moved a line by 0.14 to 0.37 eV, or 14 to 27% of the species' change to the vacuum level. A line also depends on its structure: bonds 0.02 Å shorter moved one molecule's Hf 4f by 0.22 eV.", "substrate": {"about": "Its own lines are of a hole on one atom near the clean slab's middle, which is only 5 Å under its outermost atoms, moved by their initial-state shifts to the mean of that element's atoms there.", "binding_energy_eV": {"Hf 4f7/2": {"r²SCAN": 22.11, "HSE06": 22.1, "PBEsol": 21.76}, "O 1s": {"r²SCAN": 536.05, "HSE06": 536.04, "PBEsol": 536.18}}, "standard_deviation_of_those_atoms'_levels_in_r²SCAN_eV": {"Hf": 0.02, "O": 0.19}, "electronic_permittivity_in_the_slab's_middle_in_r²SCAN": 4.2, "change_of_the_vacuum_level_from_the_clean_face's_in_r²SCAN_eV": 0.11}, "lines": [{"line": "S 2p3/2", "atom": "S1", "which_is": "S in SH, bonded to H, and to Hf of the surface", "atoms_like_it_with_itself": 1, "bond_lengths_ang": {"H": [1.35], "surface Hf": [2.51]}, "hydrogen_bonds": ["accepted from O, 2.47 Å from the H"], "height_over_the_clean_face's_outermost_heavy_atom_ang": 1.0, "binding_energy_eV": {"r²SCAN": 167.71, "HSE06": 167.73, "PBEsol": 167.76}, "shifts": [{"from": "free H2S's S bonded to 2 H", "eV": {"r²SCAN": -2.49, "HSE06": -2.47, "PBEsol": -2.44}, "initial-state_part_in_r²SCAN_eV": -0.19, "final-state_part_in_r²SCAN_eV": -2.3}], "in_r²SCAN": {"bader_charge_without_and_with_the_hole_e": [-0.54, -0.33], "species'_gain_of_bader_electrons_with_the_hole": 0.28, "correction_for_the_hole's_images_already_included_eV": 3.14}}, {"line": "Hf 4f7/2", "atom": "Hf2", "which_is": "surface Hf bonded to 4 O, and to S of the species", "atoms_like_it_with_itself": 1, "bond_lengths_ang": {"O": [1.91, 1.96, 2.08, 2.17], "species S": [2.51]}, "height_over_the_clean_face's_outermost_heavy_atom_ang": -0.8, "binding_energy_eV": {"r²SCAN": 21.89, "HSE06": 21.88, "PBEsol": 21.58}, "shifts": [{"from": "the substrate's own line", "eV": {"r²SCAN": -0.22, "HSE06": -0.23, "PBEsol": -0.18}, "initial-state_part_in_r²SCAN_eV": -0.37, "final-state_part_in_r²SCAN_eV": 0.15}], "in_r²SCAN": {"bader_charge_without_and_with_the_hole_e": [2.47, 2.56], "correction_for_the_hole's_images_already_included_eV": 2.92}}, {"line": "O 1s", "atom": "O3", "which_is": "surface O bonded to H and 2 Hf", "atoms_like_it_with_itself": 1, "bond_lengths_ang": {"H": [0.97], "Hf": [2.07, 2.17]}, "hydrogen_bonds": ["donated to S, 2.47 Å from the H"], "height_over_the_clean_face's_outermost_heavy_atom_ang": 0.1, "binding_energy_eV": {"r²SCAN": 537.4, "HSE06": 537.39, "PBEsol": 537.41}, "shifts": [{"from": "the substrate's own line", "eV": {"r²SCAN": 1.36, "HSE06": 1.35, "PBEsol": 1.22}, "initial-state_part_in_r²SCAN_eV": 0.42, "final-state_part_in_r²SCAN_eV": 0.94}], "in_r²SCAN": {"bader_charge_without_and_with_the_hole_e": [-1.36, -0.83], "correction_for_the_hole's_images_already_included_eV": 2.96}}, {"line": "Hf 4f7/2", "atom": "Hf4", "which_is": "surface Hf bonded to 6 O", "atoms_like_it_with_itself": 1, "bond_lengths_ang": {"O": [2.04, 2.05, 2.1, 2.13, 2.17, 2.24]}, "height_over_the_clean_face's_outermost_heavy_atom_ang": -0.9, "binding_energy_eV": {"r²SCAN": 22.16, "HSE06": 22.16, "PBEsol": 21.82}, "shifts": [{"from": "the substrate's own line", "eV": {"r²SCAN": 0.05, "HSE06": 0.06, "PBEsol": 0.06}, "initial-state_part_in_r²SCAN_eV": -0.15, "final-state_part_in_r²SCAN_eV": 0.2}], "in_r²SCAN": {"bader_charge_without_and_with_the_hole_e": [2.65, 2.79], "correction_for_the_hole's_images_already_included_eV": 2.85}}], "agreement_of_the_functionals": {"shifts_whose_sign_they_agree_on": 3, "shifts_whose_sign_they_disagree_on": 0, "other_shifts_within_0.1_eV_of_zero_in_one_or_more": 1, "their_mean_span": "0.06 eV, or 6% of the shifts' mean size"}, "clean_face's_top_atoms'_binding_energies_in_r²SCAN_eV": ["O bonded to 2 Hf, 0.3 Å deep: 535.15", "Hf bonded to 5 O, 0.9 Å deep: 22.14", "Hf bonded to 6 O, 1.1 Å deep: 21.97", "O bonded to 3 Hf, 1.7 Å deep: 536.33", "O bonded to 4 Hf, 2.0 Å deep: 536.36", "O bonded to 4 Hf, 2.6 Å deep: 536.13"], "structure": {"about": "In Å, with z along the outward normal. The atoms with lines are numbered, and the rest of the species and the slab's nearest atoms follow.", "cell_ang": [[10.179, 0.0, 0.0], [0.0, 10.368, 0.0], [0.0, 0.0, 22.0]], "atoms": ["S1 0.00 0.00 0.00", "Hf2 -0.68 1.52 -1.87", "O3 3.08 -0.01 -0.98", "Hf4 4.60 1.25 -1.90", "H -0.15 0.98 0.91", "H 2.43 0.30 -0.33", "O -1.78 2.80 -0.97", "O 0.80 2.59 -2.60", "O 3.50 2.74 -1.04", "O 5.88 2.64 -2.68", "Hf 2.74 -1.60 -2.25", "O -1.16 -0.14 -3.03", "O 6.28 0.10 -1.40", "O 4.12 -0.30 -3.27", "O -1.60 2.39 -3.63", "O 3.55 2.24 -3.61", "O 3.63 -2.94 -1.08", "O 1.65 -0.47 -3.87", "Hf -2.85 3.93 -2.19", "Hf -0.01 3.43 -4.50", "O -1.67 -2.68 -1.06", "Hf 5.05 3.41 -4.49", "Hf -2.26 0.84 -4.88", "Hf 2.84 0.79 -4.87", "Hf -2.71 -1.29 -2.15", "Hf 2.29 3.89 -2.12"]}, "run_times": ["the ground state of a slab in VASP, in PBEsol and then r²SCAN and then HSE06, with its answer to a field (99 atoms): 1,557 s on 16 vCPUs (AMD EPYC).", "a core hole of a slab in VASP, in PBEsol and then r²SCAN and then HSE06, 4 runs (99 atoms): 904 to 1,388 s each on 16 vCPUs (AMD EPYC, Intel Xeon)."]}